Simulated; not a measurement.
{"formula": "Rb2WO2F4", "space_group": "C2/m", "property": "effective masses", "method": {"name": "r²SCAN without spin–orbit coupling or phonons, as the bare bands' conductivity masses, averaged over each edge's carriers at 300 K", "program": "The DFT code and BoltzTraP2 26.3.1"}, "notes": ["A carrier's mass is the harmonic mean over directions.", "The distance to the next band is the least at one k-point, among the states within 0.1 eV of the edge.", "A density-of-states mass gives the effective density of states at 300 K, and can lie under the conductivity mass where a band isn't parabolic.", "Spin–orbit coupling on its heavy atoms can change the masses markedly.", "Values are capped at 50 mₑ. A heavier mass is only rough, and the interpolation's noise can make it far too light.", "Coordinates of k are in the reciprocal axes of the conventional cell.", "The remaining notes are on the crystal's structure and ground state.", "The gap in r²SCAN is typically 20 to 30% too narrow, by our tests."], "caution": "Some of these results are doubtful; see the notes after them.", "values": {"electron_mass_mₑ": 16, "electron_masses_by_direction_mₑ": {"along b": 5.4, "at 7° from c": "over 50", "at 7° from the normal to the bc plane": "over 50"}, "electron_density_of_states_mass_mₑ": 24, "effective_density_of_conduction_states_at_300_K_per_cm3": 3e+21, "conduction_bottom_at": "zone-boundary point k = (1, 0, −0.5)", "distance_to_the_next_conduction_band_eV": 1.5, "hole_mass_mₑ": 31, "hole_masses_by_direction_mₑ": {"at 4° from a": 22, "at 4° from the normal to the ab plane": 38, "along b": 39}, "hole_density_of_states_mass_mₑ": 23, "effective_density_of_valence_states_at_300_K_per_cm3": 2.8e+21, "valence_top_at": "near k = (0, 0.21, 0.5)", "distance_to_the_next_valence_band_eV": 0.32}, "structure": {"cell": {"a": 10.599, "b": 5.892, "c": 4.818, "beta": 91.46}, "sites": [["Rb", "4i", 0.3229, 0, 0.6937], ["W", "2a", 0, 0, 0], ["O", "4i", 0.1472, 0, 0.199], ["F", "8j", 0.0668, 0.2351, 0.7684]], "relaxed_in": "r²SCAN", "starting_structure": "a calculated one from the Materials Project"}, "ground_state": {"method": "r²SCAN", "program": "dft", "energy_above_hull_meV_per_atom": 134, "magnetic_order": "none"}, "notes_on_the_results": {"notes": ["Electrons, whose edge lies at the zone-boundary point k = (1, 0, −0.5): 5.42 mₑ along b, 510 at 7° from c and 1500 at 7° from the normal to the bc plane, with a harmonic mean of 16.0. Their density-of-states mass, with all bands and valleys, is 24.4 mₑ. At the edge's own wavevector, the next band lies 1.88 eV higher. Among the states within 0.1 eV of the edge, that vertical distance falls to about 1.50 eV.", "HSE06 puts the conduction bottom at Γ, so the electrons' masses may differ from these.", "HSE06 puts the valence top at zone-boundary point k = (0, 0, 0.5), so the holes' masses may differ from these.", "The remaining notes are on the crystal's structure and ground state.", "The crystal lies 134 meV per atom above another structure of this formula, one built by analogy with a form of Rb₂MoO₂F₄, in space group Ama2."], "on_the_method": {"known_error": "We have no test on bands as narrow as its electrons' and holes', whose masses depend strongly on the functional, and whose real carriers often hop as small polarons."}}, "run_times": {"this_property": ["r²SCAN single point with band energies, 2 runs (9 atoms, 72 k-points): 7 s (bands at 1 k-point) and 16 s (bands at 105 k-points) on 4 vCPUs (Intel Xeon).", "r²SCAN single point with band energies, 3 runs (9 atoms, 72 k-points): from 3 s (bands at 291 k-points) to 8 s (bands at 320 k-points) on 16 vCPUs, summing to 17 s.", "BoltzTraP2, band interpolation and Boltzmann transport (9 atoms, 4 bands, 356 irreducible k-points): 4 s on 4 vCPUs (Intel Xeon).", "Together these used 6.3 vCPU-minutes."]}}